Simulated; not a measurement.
{"material": "amorphous Hf₈₁La₁₃Si₆ oxide", "family": "amorphous high-κ oxides", "design": {"base": "Hf", "second": "Si", "second_percent": 6, "third": "La", "third_percent": 13, "fourth": null, "fourth_percent": 0, "nitrogen": 0}, "nominal_atomic_percent": {"Hf": 27.6, "La": 4.43, "O": 65.93, "Si": 2.04}, "method": "One cell of this glass, which learned potentials quenched from the melt and DFT then relaxed. One cell's values scatter about the glass's. Springs kept the hot anions from pairing. So fast a quench leaves more disorder than a real glass has, and the composition may really crystallise or unmix. VASP then calculated the cells in r²SCAN+rVV10 at one k-point, without spin. A cell counts as relaxed if no force is over 0.15 eV/Å. A learned potential proposes how the ions follow a strain or a field, and directions in which it slides are pinned. That can leave one cell's modulus a fifth too high. The moduli are Voigt's averages, an upper bound. Neighbours are counted within 1.32 times the cation's usual distance to its three nearest anions, and their means are over the cations. The mean bond length averages each kind of bond's median. The formation energy is from the elements' crystals and molecules, whose runs had their own cutoff and k-meshes, with no correction. The electrons' responses are plain r²SCAN's. The spectrum is of independent electrons on a finer mesh, with the empty bands raised by HSE06's shift. Tauc's line is fitted where α is 30,000 to 200,000 per cm, and no gap is given where it ends well below the cells' lowest transitions. The index is at 633 nm, from ε∞ in a finite field, with that spectrum's dispersion.", "check_against_measurements": {"summary": "Against measurements on dense films and bulk glasses of oxides and oxynitrides, this method's mean error, and its root-mean-square error in a change, were: density 1% low and 5% (45 cases); Young's modulus 18% low and 21% (29 cases); index 1% high and 3% (34 cases); dielectric constant κ 3% low and 37% (76 cases); Tauc gap 13% low and 23% (31 cases, and 1 with no value). Over amorphous materials of all sorts, they were 1% high and 2% for 50 bond lengths, and 1% high and 13% for 53 coordination numbers. No formation energy or thermal conductivity was compared.", "properties": {"density": {"bar": "met", "least_change_taken_as_resolved": "12%"}, "Young's modulus": {"bar": "missed, with an error in a change of 21% (23% among films), against a bar of 11% and 64% for predicting no change", "least_change_taken_as_resolved": "26%"}, "refractive index": {"bar": "missed, with an error in a change of 4.1% among films, against a bar of 3.5% and 19% for predicting no change", "least_change_taken_as_resolved": "7%"}, "dielectric constant κ": {"bar": "missed, with an error in a change of 37% (45% among films), against a bar of 15% and 90% for predicting no change", "least_change_taken_as_resolved": "57%"}, "Tauc gap": {"bar": "missed, with an error in a change of 23%, against a bar of 9% and 39% for predicting no change", "least_change_taken_as_resolved": "26%"}, "mean bond length": {"bar": "missed, with an error in a change of 2.7% among films, against a bar of 2% and 22% for predicting no change", "least_change_taken_as_resolved": "4%"}, "mean coordination number": {"bar": "missed, with an error in a change of 13% (15% among films), against a bar of 10% and 69% for predicting no change", "least_change_taken_as_resolved": "17%"}}}, "atoms_in_the_cell": {"Hf": 27, "La": 4, "O": 64, "Si": 2}, "density_g_per_cm3": 8.7, "youngs_modulus_gpa": 122.207, "mean_coordination": 6.333, "mean_bond_length_angstrom": 2.147, "formation_energy_ev_per_atom": -3.697, "static_dielectric_constant": 19.035, "refractive_index": 2.063, "tauc_gap_ev": 5.361, "bulk_modulus_gpa": 119.829, "shear_modulus_gpa": 45.941, "electronic_dielectric_constant": 4.138, "hse06_gap_between_levels_at_gamma_ev": 5.371, "failures": [], "structure_from_the_learned_potential": {"cubic_cell_side_angstrom": 10.755, "positions_angstrom": {"Hf": [[7.042, 5.868, 6.933], [1.346, 0.398, 2.573], [0.712, 1.151, 5.962], [9.8, 8.872, 7.445], [1.644, 8.406, 5.298], [0.609, 6.649, 9.397], [3.579, 9.49, 0.82], [6.751, 9.524, 0.185], [5.453, 3.533, 4.528], [2.129, 3.606, 4.002], [10.084, 5.947, 4.558], [2.321, 9.894, 8.486], [8.112, 6.65, 10.09], [3.989, 2.203, 7.17], [0.392, 4.786, 1.111], [5.792, 6.419, 2.054], [2.277, 2.164, 10.082], [8.293, 4.193, 2.193], [5.82, 8.935, 7.87], [2.134, 4.961, 7.035], [4.569, 6.975, 5.111], [10.413, 3.459, 8.845], [4.294, 6.826, 9.591], [9.326, 1.595, 0.438], [7.554, 8.62, 4.941], [4.264, 1.706, 1.71], [2.431, 7.032, 2.423]], "La": [[6.201, 3.607, 10.033], [7.367, 1.241, 7.255], [4.341, 10.554, 4.909], [10.133, 8.435, 2.018]], "O": [[0.84, 6.765, 0.713], [9.474, 7.449, 8.861], [8.664, 2.429, 9.19], [9.766, 5.704, 2.422], [3.932, 3.101, 3.188], [3.404, 3.809, 5.642], [2.533, 6.303, 8.743], [7.537, 7.829, 7.001], [7.176, 10.112, 9.019], [10.719, 7.686, 6.199], [7.371, 5.261, 8.764], [0.312, 5.243, 7.92], [2.76, 6.605, 5.96], [6.482, 4.478, 3.004], [7.799, 0.204, 1.352], [7.661, 2.798, 0.877], [2.699, 1.247, 5.811], [6.368, 7.76, 9.683], [2.803, 1.102, 8.418], [3.459, 0.035, 2.564], [1.83, 4.955, 2.496], [5.156, 0.077, 0.573], [4.122, 6.065, 3.18], [0.208, 1.751, 9.968], [2.865, 9.277, 6.644], [0.669, 2.708, 7.316], [0.869, 7.224, 3.715], [10.059, 3.13, 1.465], [9.356, 3.984, 4.039], [2.148, 1.98, 1.458], [0.872, 8.593, 8.97], [7.35, 3.111, 5.45], [6.372, 7.242, 3.86], [3.306, 8.288, 4.01], [8.544, 9.932, 6.274], [4.169, 2.616, 10.716], [1.761, 9.07, 1.93], [8.398, 8.335, 0.524], [5.576, 8.371, 1.416], [5.614, 5.248, 5.618], [10.419, 0.185, 1.557], [8.419, 1.804, 3.343], [9.491, 1.757, 5.758], [9.08, 7.818, 4.013], [5.249, 1.836, 5.526], [2.391, 10.675, 10.523], [7.078, 10.239, 3.832], [0.949, 4.782, 5.207], [1.003, 10.186, 4.448], [3.329, 7.463, 0.618], [4.07, 8.93, 9.282], [9.784, 5.257, 10.24], [0.427, 10.414, 7.298], [3.13, 3.672, 8.263], [8.675, 5.699, 5.91], [5.927, 1.591, 2.892], [5.12, 6.876, 7.615], [5.051, 5.564, 0.167], [1.262, 4.009, 10.195], [5.224, 0.016, 7.278], [5.527, 8.685, 5.749], [0.97, 1.988, 3.937], [7.505, 5.711, 1.043], [5.775, 2.695, 8.023]], "Si": [[8.712, 2.678, 4.724], [7.289, 0.734, 2.831]]}}, "structure_relaxed_by_dft": {"cubic_cell_side_angstrom": 10.72, "positions_angstrom": {"Hf": [[7.021, 5.837, 6.904], [1.332, 0.429, 2.556], [0.744, 1.149, 5.945], [9.749, 8.819, 7.438], [1.618, 8.394, 5.3], [0.618, 6.612, 9.372], [3.555, 9.458, 0.805], [6.722, 9.479, 0.208], [5.437, 3.521, 4.535], [2.143, 3.584, 4.012], [10.064, 5.93, 4.549], [2.324, 9.844, 8.444], [8.076, 6.619, 10.08], [4.007, 2.131, 7.14], [0.403, 4.765, 1.118], [5.788, 6.368, 2.111], [2.269, 2.196, 9.969], [8.276, 4.15, 2.196], [5.778, 8.938, 7.861], [2.119, 4.898, 7.03], [4.536, 6.979, 5.176], [10.339, 3.479, 8.798], [4.287, 6.794, 9.583], [9.291, 1.576, 0.415], [7.539, 8.606, 4.948], [4.225, 1.719, 1.683], [2.441, 7.0, 2.435]], "La": [[6.189, 3.591, 9.994], [7.355, 1.249, 7.245], [4.355, 10.517, 4.815], [10.115, 8.416, 2.024]], "O": [[0.832, 6.744, 0.718], [9.443, 7.43, 8.876], [8.601, 2.413, 9.128], [9.735, 5.685, 2.408], [3.935, 3.11, 3.167], [3.43, 3.788, 5.65], [2.543, 6.246, 8.72], [7.541, 7.795, 6.982], [7.153, 10.081, 9.003], [10.661, 7.638, 6.18], [7.339, 5.253, 8.74], [0.293, 5.25, 7.88], [2.717, 6.573, 5.958], [6.474, 4.467, 3.03], [7.778, 0.189, 1.359], [7.622, 2.759, 0.875], [2.72, 1.283, 5.673], [6.327, 7.728, 9.652], [2.659, 1.093, 8.284], [3.422, 0.055, 2.543], [1.84, 4.933, 2.501], [5.144, 0.063, 0.596], [4.111, 6.034, 3.215], [0.192, 1.769, 9.898], [2.905, 9.23, 6.61], [0.69, 2.761, 7.262], [0.874, 7.207, 3.713], [10.024, 3.11, 1.439], [9.362, 3.97, 4.03], [2.13, 2.005, 1.421], [0.873, 8.555, 8.93], [7.348, 3.117, 5.448], [6.352, 7.234, 3.887], [3.297, 8.263, 4.015], [8.497, 9.925, 6.286], [4.172, 2.552, 10.616], [1.765, 9.05, 1.918], [8.353, 8.288, 0.556], [5.534, 8.318, 1.426], [5.589, 5.246, 5.594], [10.385, 0.18, 1.522], [8.382, 1.827, 3.331], [9.489, 1.738, 5.746], [9.056, 7.795, 4.007], [5.287, 1.789, 5.505], [2.411, 10.668, 10.448], [7.059, 10.22, 3.834], [0.963, 4.764, 5.19], [0.988, 10.16, 4.419], [3.301, 7.426, 0.606], [4.058, 8.893, 9.261], [9.74, 5.225, 10.205], [0.449, 10.325, 7.216], [3.108, 3.593, 8.272], [8.659, 5.657, 5.9], [5.884, 1.58, 2.879], [5.097, 6.884, 7.55], [5.027, 5.522, 0.191], [1.236, 4.026, 10.131], [5.121, 0.074, 7.339], [5.534, 8.712, 5.754], [0.938, 2.0, 3.911], [7.473, 5.656, 1.05], [5.772, 2.768, 7.94]], "Si": [[8.711, 2.676, 4.724], [7.258, 0.744, 2.821]]}}, "run_times": ["melt and quench on the learned potential PET-MAD-S 1.6 (with VASP's single points, to correct its pressure), 6 runs (97 to 102 atoms): 5,794 to 7,443 s each on 4 vCPUs (AMD EPYC).", "r²SCAN+rVV10 relaxation in VASP, 6 runs (97 to 102 atoms): 639 to 1,942 s each on 16 vCPUs (AMD EPYC).", "r²SCAN response to a field in VASP, 4 runs (97 to 102 atoms): 2,532 to 3,478 s each on 16 vCPUs (AMD EPYC).", "r²SCAN+rVV10 force constants in VASP, 4 runs (97 to 102 atoms): 809 to 1,125 s each on 16 vCPUs (AMD EPYC).", "r²SCAN+rVV10 elastic constants in VASP, 6 runs (97 to 102 atoms): 1,278 to 2,686 s each on 16 vCPUs (AMD EPYC, Intel Xeon).", "HSE06 levels in VASP, 4 runs (97 to 102 atoms): 297 to 507 s each on 16 vCPUs (AMD EPYC).", "r²SCAN optical spectrum in VASP, 4 runs (97 to 102 atoms): 771 to 1,336 s each on 16 vCPUs (AMD EPYC)."]}